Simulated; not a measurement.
{"formula": "Rb7H5Se", "space_group": "Cmcm", "property": "Bader charges", "method": {"name": "r²SCAN+rVV10, with Bader's analysis of the density", "program": "our DFT code", "known_error": "In our tests on over 100 crystals, our DFT code's and VASP's mean charges of an element differed by 0.01 e in the median, and by about 0.3 e at most, in perchlorates, where our DFT code's match a calculation with all the electrons."}, "notes": ["A Bader charge is not an oxidation state: in a salt it's usually smaller, and in an alloy it also counts how the atoms share the space.", "Our own script averages the atoms' charges, and gives any maximum of the density on a bond between two like atoms of a non-metal or metalloid to those atoms.", "The remaining notes are on the crystal's structure and ground state.", "The gap in r²SCAN+rVV10 is typically 20 to 30% too narrow, by our tests."], "values": {"mean_charges_e": {"Rb": 0.77, "H": -0.77, "Se": -1.49}, "mean_basin_volumes_Å3": {"Rb": 32.1, "H": 21.4, "Se": 49.8}}, "structure": {"cell": {"a": 4.474, "b": 13.671, "c": 24.968}, "sites": [["Rb", "4c", 0, 0.4738, 0.25], ["Rb", "8f", 0, 0.0959, 0.611], ["Rb", "8f", 0, 0.182, 0.1708], ["Rb", "8f", 0, 0.3664, 0.5337], ["H", "4a", 0, 0, 0], ["H", "8f", 0, 0.2732, 0.0701], ["H", "8f", 0, 0.4587, 0.6401], ["Se", "4c", 0, 0.7982, 0.25]], "relaxed_in": "r²SCAN+rVV10", "starting_structure": "a calculated one from the Alexandria database"}, "ground_state": {"method": "r²SCAN+rVV10", "program": "our DFT code", "energy_above_hull_meV_per_atom": 26, "magnetic_order": "none"}, "run_times": {"this_property": ["Our DFT code, r²SCAN+rVV10 single point with Bader charges (26 atoms, 48 k-points): 19 s on 16 vCPUs (Intel Xeon)."]}}